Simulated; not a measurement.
{"material": "amorphous SiO₂/largely crystalline HfO₂ with an oxide layer of 75% La and 25% Hg", "family": "dipole layers between amorphous silica and largely crystalline hafnia", "design": {"dopant": "La", "codopant": "Hg", "share": 25}, "added_cations_1e14_per_cm2": {"Hg": 1.81, "La": 5.44}, "method": "Learned potentials made this structure. NEP89 quenched the two films, and PET-MAD relaxed them, and then, with every mass set to 25 u, melted the middle of the stack at 5000 K, held it at 3200 K for 4.5 ps, cooled it to 1400 K in 9 ps and then to 100 K, and relaxed it. r²SCAN at 500 eV (PAW, Γ point, dipole correction) then relaxed it for up to 12 steps, towards 0.12 eV/Å. Atoms tagged 0 stayed where the potentials put them, and those tagged 2 moved as one body. The undoped stacks' and crystalline oxides' values were calculated beforehand in the DFT code, with the same PAW files. A threshold shift is the vacuum step of a blank, which is the same stack with a layer of HfO₂, less this stack's.", "check_against_measurements": "This method missed its check: for six elements, differences between mean shifts were 0.32 V off, where 0.25 was allowed and predicting no change gives 0.44. That supports a large change's direction, and not its size. The other quantities are unchecked. No measured shift was compared for Hg.", "limits": "There is no silicon channel, gate metal or fixed charge, and the layer was put at the interface by hand. The potentials have no explicit long-range electrostatics. PET-MAD's energies favour large dipoles more than r²SCAN's do, so it probably exaggerates differences between layers. The slab's free faces can set its gap. The melt's height is fixed by an assumed volume for each oxide, which the added thickness mostly repeats.", "note": "This is one small glass. Its step scatters from glass to glass by 0.6 to 1.2 V, depending on the layer, so only the mean of many is a prediction. A state's shares are as the DFT code divides it among the atoms, and another division would give other shares.", "zero_of_the_shifts": "The blank only adds HfO₂ to HfO₂, which should shift nothing, yet its vacuum step lies 0.26 ± 0.05 V from that of the stack with no layer, for an unknown cause. So the zero of these shifts is unsure by about that much, and those from the blank were mostly more negative than the measured ones.", "threshold_shift_of_all_cells_V": {"mean": -0.756, "standard_error": 0.068, "cells": 102, "mean_from_the_stack_with_no_layer": -0.483}, "r2SCAN": {"vacuum_step_hafnia_less_silica_eV": -1.079, "slab_gap_eV": 3.155, "highest_filled_state_shares": {"O": 0.73, "Si": 0.0, "Hf": 0.04, "La": 0.02, "Hg": 0.21}, "lowest_empty_state_shares": {"O": 0.51, "Si": 0.03, "Hf": 0.02, "La": 0.04, "Hg": 0.41}, "threshold_shift_V": -0.211, "largest_force_left_eV_per_angstrom": 0.281, "dopants": {"Hg": {"effective_coordination_number": 3.96, "oxygen_bond_angstrom": 2.258, "share_of_its_oxygens_on_Si": 0.25, "share_of_its_oxygens_on_Hf": 0.88}, "La": {"effective_coordination_number": 5.41, "oxygen_bond_angstrom": 2.45, "share_of_its_oxygens_on_Si": 0.43, "share_of_its_oxygens_on_Hf": 0.75}}, "Si_O_Si_bridges": 40, "oxygens_on_one_Si": 16, "O_O_bonds": 0}, "structure_from_the_learned_potentials": {"cell_angstrom": [10.5, 10.5, 30.0], "elements": "O Si O Si O O O Si Si Si Si O O O O O O O Si O O O O O O O O Si Si O O O Si Si Si Si O O O O O Si O Si Si O O Si O O O Si Si Si O O Si O O O O O O O O O O Si Si O O Si O O O Hf Hf O O O O Hf Hf O O Hf O O O Hf Hf O Hf O O O O O O Hf Hf Hf O Hf Hf O O O O O O O O O Hf Hf Hf O O O O Hf Hf O O O Hf O O Hf O Hf Hf O Hf O O O O Hf O O O O La La O O Hg O La La O La O La O Hg O O O O O", "tags": "0001110010001000011100110010001011000011000011100001111111001111101111101221112211222212211111211122221112111111111222212222221111212121221222221111111111111111111", "positions_angstrom": [[5.39, 8.342, 6.048], [2.246, 3.444, 6.132], [2.34, 6.485, 8.116], [3.63, 8.978, 11.004], [8.66, 5.105, 10.758], [0.855, 5.761, 18.761], [1.194, 2.421, 5.414], [0.856, 8.887, 6.63], [7.773, 3.869, 10.135], [4.861, 2.137, 6.746], [2.404, 6.354, 6.487], [0.125, 1.775, 7.739], [9.739, 9.256, 10.532], [1.341, 10.381, 6.193], [5.27, 7.155, 8.363], [6.27, 3.005, 6.758], [5.158, 4.375, 8.606], [6.068, 7.31, 15.409], [2.793, 1.435, 10.88], [10.303, 6.51, 14.073], [3.773, 2.955, 5.839], [7.704, 4.504, 8.642], [9.202, 9.01, 13.198], [6.718, 4.912, 16.283], [3.962, 6.274, 6.118], [1.108, 8.76, 8.228], [2.55, 7.985, 10.298], [6.443, 4.4, 7.611], [5.823, 9.786, 6.661], [7.312, 9.922, 6.072], [3.824, 2.757, 10.682], [1.628, 7.661, 5.892], [5.717, 5.735, 15.254], [2.924, 5.49, 16.67], [0.986, 2.712, 8.719], [5.941, 8.342, 9.219], [6.418, 5.698, 6.619], [5.719, 9.681, 8.29], [7.258, 1.63, 12.898], [1.141, 9.702, 12.33], [4.353, 1.982, 8.297], [0.433, 1.247, 6.236], [5.031, 0.62, 6.188], [8.786, 10.09, 6.625], [10.078, 9.788, 12.059], [5.133, 8.495, 10.595], [7.556, 0.161, 10.637], [1.553, 7.498, 9.129], [9.752, 8.802, 6.362], [9.444, 0.815, 5.773], [1.853, 4.984, 5.796], [0.413, 5.094, 13.526], [10.283, 5.155, 10.412], [8.18, 1.34, 11.611], [2.593, 1.503, 12.463], [3.465, 0.011, 10.493], [0.151, 5.986, 17.227], [3.116, 4.125, 17.52], [0.121, 3.906, 9.366], [8.699, 10.322, 8.241], [7.53, 8.267, 9.493], [6.253, 3.24, 10.434], [5.943, 5.015, 13.818], [0.348, 6.558, 9.767], [1.571, 1.769, 9.894], [2.088, 3.343, 7.73], [0.424, 4.966, 11.877], [8.414, 9.635, 9.689], [4.89, 3.043, 9.488], [8.593, 2.576, 10.626], [7.087, 9.192, 18.946], [5.295, 6.881, 6.761], [1.632, 9.3, 19.056], [7.866, 0.558, 24.582], [7.538, 9.308, 22.768], [10.231, 8.383, 14.886], [4.366, 1.211, 16.039], [0.986, 7.337, 20.872], [10.307, 0.563, 24.531], [5.009, 9.314, 22.572], [5.346, 2.611, 15.014], [2.162, 10.454, 13.954], [1.176, 4.058, 23.057], [2.615, 4.057, 24.584], [5.056, 7.562, 24.53], [9.012, 5.808, 24.157], [0.951, 2.431, 18.781], [7.866, 4.058, 24.586], [2.289, 2.308, 22.77], [10.142, 2.334, 20.355], [5.328, 5.937, 20.371], [4.07, 5.477, 15.51], [7.613, 4.043, 18.044], [6.464, 0.618, 20.988], [2.616, 0.557, 24.583], [4.102, 10.328, 14.705], [2.686, 2.074, 14.945], [9.022, 7.188, 19.655], [7.538, 2.309, 22.77], [3.76, 5.807, 24.158], [3.761, 9.306, 24.157], [6.426, 4.059, 23.059], [6.501, 5.671, 18.786], [10.042, 5.764, 20.45], [2.422, 7.45, 19.311], [2.288, 9.308, 22.769], [5.966, 4.062, 20.955], [6.126, 0.171, 16.336], [8.38, 8.898, 15.754], [9.059, 0.933, 19.514], [3.368, 2.536, 20.047], [6.274, 2.633, 18.662], [8.452, 2.695, 16.705], [0.489, 0.351, 15.042], [5.338, 2.183, 20.367], [1.175, 0.558, 23.058], [9.012, 2.308, 24.159], [10.307, 4.063, 24.528], [10.261, 2.315, 22.573], [10.344, 7.524, 16.882], [7.867, 7.558, 24.583], [1.176, 7.558, 23.055], [9.011, 9.308, 24.158], [2.616, 7.556, 24.582], [10.26, 9.317, 22.572], [10.259, 5.817, 22.572], [5.676, 9.31, 20.325], [3.606, 8.826, 12.62], [0.96, 0.736, 20.869], [2.299, 3.999, 19.339], [2.288, 5.806, 22.769], [2.418, 0.674, 19.259], [6.425, 7.558, 23.058], [4.258, 7.916, 19.816], [6.425, 0.557, 23.057], [2.852, 1.034, 17.392], [7.538, 5.807, 22.771], [10.307, 7.563, 24.528], [1.298, 5.29, 16.267], [3.761, 2.307, 24.159], [5.011, 2.314, 22.575], [5.056, 4.062, 24.53], [5.057, 0.56, 24.53], [5.009, 5.817, 22.574], [6.578, 9.444, 14.45], [9.856, 9.306, 20.197], [9.638, 0.852, 12.115], [10.213, 3.82, 14.256], [7.607, 0.711, 17.817], [2.966, 6.872, 17.477], [7.711, 7.454, 17.467], [7.625, 3.314, 14.546], [3.349, 5.558, 20.018], [0.688, 2.336, 16.063], [9.216, 5.273, 17.311], [3.884, 3.434, 13.474], [4.3, 0.234, 19.742], [2.736, 7.063, 13.332], [1.708, 8.603, 14.76], [2.09, 5.112, 13.696], [8.972, 4.026, 19.789], [6.425, 7.508, 21.021], [0.906, 4.085, 20.91]]}, "structure_after_r2SCAN": {"cell_angstrom": [10.5, 10.5, 30.0], "elements": "O Si O Si O O O Si Si Si Si O O O O O O O Si O O O O O O O O Si Si O O O Si Si Si Si O O O O O Si O Si Si O O Si O O O Si Si Si O O Si O O O O O O O O O O Si Si O O Si O O O Hf Hf O O O O Hf Hf O O Hf O O O Hf Hf O Hf O O O O O O Hf Hf Hf O Hf Hf O O O O O O O O O Hf Hf Hf O O O O Hf Hf O O O Hf O O Hf O Hf Hf O Hf O O O O Hf O O O O La La O O Hg O La La O La O La O Hg O O O O O", "tags": "0001110010001000011100110010001011000011000011100001111111001111101111101221112211222212211111211122221112111111111222212222221111212121221222221111111111111111111", "positions_angstrom": [[5.39, 8.342, 6.048], [2.246, 3.444, 6.132], [2.34, 6.485, 8.116], [3.644, 9.006, 10.944], [8.699, 5.027, 10.785], [1.44, 5.775, 18.58], [1.194, 2.421, 5.414], [0.856, 8.887, 6.63], [7.823, 3.82, 10.107], [4.861, 2.137, 6.746], [2.404, 6.354, 6.487], [0.125, 1.775, 7.739], [9.805, 9.156, 10.512], [1.341, 10.381, 6.193], [5.27, 7.155, 8.363], [6.27, 3.005, 6.758], [5.158, 4.375, 8.606], [6.588, 7.242, 15.338], [2.837, 1.411, 10.805], [10.757, 6.627, 13.966], [3.773, 2.955, 5.839], [7.704, 4.504, 8.642], [9.14, 9.002, 13.178], [7.173, 4.819, 16.181], [3.962, 6.274, 6.118], [1.108, 8.76, 8.228], [2.549, 7.992, 10.293], [6.443, 4.4, 7.611], [5.823, 9.786, 6.661], [7.312, 9.922, 6.072], [3.858, 2.743, 10.661], [1.628, 7.661, 5.892], [6.225, 5.678, 15.12], [3.452, 5.491, 16.496], [0.986, 2.712, 8.719], [5.941, 8.342, 9.219], [6.418, 5.698, 6.619], [5.719, 9.681, 8.29], [7.466, 1.577, 12.846], [1.059, 9.421, 12.662], [4.353, 1.982, 8.297], [0.433, 1.247, 6.236], [5.031, 0.62, 6.188], [8.786, 10.09, 6.625], [10.104, 9.683, 12.055], [5.143, 8.474, 10.592], [7.633, 0.07, 10.644], [1.553, 7.498, 9.129], [9.752, 8.802, 6.362], [9.444, 0.815, 5.773], [1.853, 4.984, 5.796], [0.718, 5.143, 13.458], [10.316, 5.152, 10.411], [8.319, 1.272, 11.529], [2.671, 1.377, 12.383], [3.464, -0.001, 10.316], [0.693, 6.036, 17.066], [3.63, 4.107, 17.311], [0.121, 3.906, 9.366], [8.699, 10.322, 8.241], [7.54, 8.232, 9.451], [6.292, 3.204, 10.41], [6.494, 4.986, 13.684], [0.339, 6.56, 9.741], [1.578, 1.787, 9.892], [2.088, 3.343, 7.73], [0.523, 4.969, 11.832], [8.472, 9.562, 9.669], [4.924, 3.031, 9.476], [8.638, 2.488, 10.492], [7.645, 9.188, 18.755], [5.295, 6.881, 6.761], [2.286, 9.269, 18.942], [8.538, 0.533, 24.436], [8.21, 9.283, 22.623], [10.652, 8.602, 14.773], [4.83, 1.202, 15.889], [1.646, 7.296, 20.728], [10.979, 0.538, 24.385], [5.681, 9.29, 22.427], [5.628, 2.695, 14.878], [2.563, 10.423, 13.929], [1.847, 4.033, 22.912], [3.287, 4.032, 24.438], [5.728, 7.538, 24.385], [9.684, 5.783, 24.012], [1.545, 2.429, 18.631], [8.538, 4.033, 24.44], [2.96, 2.283, 22.624], [10.764, 2.311, 20.214], [5.953, 5.915, 20.251], [4.547, 5.469, 15.279], [8.204, 4.023, 17.943], [7.115, 0.591, 20.849], [3.288, 0.532, 24.438], [4.564, 10.317, 14.559], [3.005, 1.939, 14.827], [9.655, 7.173, 19.539], [8.21, 2.285, 22.625], [4.432, 5.783, 24.013], [4.433, 9.282, 24.012], [7.097, 4.035, 22.913], [7.117, 5.645, 18.669], [10.679, 5.743, 20.307], [3.072, 7.418, 19.16], [2.96, 9.283, 22.623], [6.625, 4.037, 20.823], [6.651, 0.355, 16.136], [8.871, 9.01, 15.756], [9.724, 0.891, 19.362], [4.023, 2.535, 19.847], [6.919, 2.585, 18.547], [9.045, 2.662, 16.594], [0.789, 0.205, 15.039], [5.978, 2.157, 20.235], [1.847, 0.533, 22.912], [9.684, 2.284, 24.013], [10.979, 4.039, 24.382], [10.933, 2.29, 22.428], [10.829, 7.564, 16.724], [8.538, 7.533, 24.437], [1.848, 7.534, 22.91], [9.683, 9.283, 24.012], [3.288, 7.532, 24.436], [10.932, 9.292, 22.426], [10.931, 5.792, 22.426], [6.306, 9.29, 20.19], [3.62, 8.995, 12.543], [1.618, 0.731, 20.736], [2.913, 3.975, 19.17], [2.96, 5.782, 22.623], [3.058, 0.653, 19.146], [7.097, 7.533, 22.912], [4.889, 7.883, 19.705], [7.097, 0.533, 22.911], [3.392, 0.976, 17.278], [8.21, 5.782, 22.626], [10.979, 7.538, 24.383], [1.836, 5.38, 16.078], [4.433, 2.282, 24.014], [5.682, 2.289, 22.429], [5.728, 4.037, 24.385], [5.729, 0.535, 24.384], [5.681, 5.792, 22.428], [7.009, 9.404, 14.362], [10.561, 9.272, 20.026], [9.803, 0.783, 11.975], [10.533, 3.891, 14.242], [8.248, 0.64, 17.619], [3.608, 6.85, 17.326], [8.275, 7.418, 17.344], [8.009, 3.249, 14.451], [3.985, 5.518, 19.844], [1.023, 2.292, 16.013], [9.781, 5.271, 17.18], [4.173, 3.404, 13.356], [4.92, 0.21, 19.653], [2.943, 7.101, 13.493], [2.229, 8.619, 14.893], [2.405, 5.044, 13.476], [9.602, 3.999, 19.654], [7.071, 7.486, 20.878], [1.552, 4.065, 20.758]]}, "run_times": ["melt and quench of 2 cells with the learned potential PET-MAD, 64 runs (163 atoms): 2,840 to 6,545 s each on 4 vCPUs (AMD EPYC, Intel Xeon).", "r²SCAN relaxation, 112 runs (163 atoms): 130 to 1,193 s each on 16 vCPUs (AMD EPYC, Intel Xeon).", "HSE06 single point, 4 runs (163 atoms): 837 to 1,008 s each on 16 vCPUs (Intel Xeon)."]}